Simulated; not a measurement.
{"formula": "NbSi2", "space_group": "P6_222", "property": "lattice thermal conductivity", "of": {"temperature_K": 600}, "method": {"name": "the phonons' Boltzmann equation with three-phonon, four-phonon and isotope scattering but none by electrons, and wave-like tunnelling between branches, on forces from r²SCAN", "program": "The DFT code, phono3py 4.13 and FourPhonon 1.3, with our own scripts for the force constants", "known_error": "In our test on six metals, against the lattice's part in published calculations that have the electrons' scattering, three came within 15% and three were about 2 to 4 times too high, and four carbides and nitrides that we checked for their high values were 4 to 9 times too high."}, "notes": ["The conductivity is a mean over directions, for the perfect lattice as it is at 0 K, whether or not that survives to this temperature.", "The force constants were fitted to the forces in 100 randomly displaced supercells, without the long-range forces of Born charges, which need a gap.", "In r²SCAN the crystal has no gap, or one of under 0.1 eV. Heat that electrons carry, which is most of a good metal's, is left out, and so is their scattering of phonons. In our test, InAs, InSb and black phosphorus, whose calculated gaps are under 0.1 eV, came within 13% of their measured conductivities. Cu, TiC and θ-TaN came within 15% of the lattice's part in published calculations that have that scattering, but W was 4 times as high. Al was about 2 to 3.5 times as high as published even without it.", "The strongest bonds set the cubic forces' share, which says little of a loosely held atom.", "The carriers' medians are weighted by the heat that each mode carries, and that of the free path needn't be the product of the other two. These medians follow whichever modes still carry the heat, so more scattering can raise them.", "Branches are counted from the lowest at each wavevector.", "The phonons' mesh has 1,089 wavevectors, and a listed mode's share of the heat is that of all its equivalent wavevectors together. The modes nearest Γ also stand for the longer waves that the mesh misses, so their shares, and those of the lowest frequencies, depend on the mesh.", "Tunnelling between branches is in the conductivity, and is left out of the shares of the heat and of the medians. Tunnelling isn't calculated again for any figure in grains, with one isotope or without four-phonon scattering.", "The grains' walls are taken to scatter every phonon.", "The heat capacity and the diffusivity too are the vibrations' alone.", "The supercells' electrons are smeared by 0.2 eV, which weakens any anomaly that comes from the Fermi surface.", "Wavevectors q are in the reciprocal axes of the conventional cell."], "caution": "Some of these results are doubtful; see the notes after them.", "structure": {"cell": {"a": 4.796, "c": 6.579}, "sites": [["Nb", "3c", 0.5, 0, 0], ["Si", "6i", 0.1584, 0.3168, 0]], "relaxed_in": "r²SCAN", "starting_structure": "a measured one from the Crystallography Open Database"}, "values": {"conductivity_W_per_m_K": 11, "conductivity_by_axis_W_per_m_K": {"a": 10, "b": 10, "c": 12}, "isotopically_pure_conductivity_W_per_m_K": 11, "conductivity_in_100_nm_grains_W_per_m_K": 7.5, "lattice_thermal_diffusivity_mm2_per_s": 4.0, "isochoric_heat_capacity_MJ_per_m3_K": 2.74, "heat_carriers": {"median_free_path_nm": 30, "median_speed_km_per_s": 4.5, "median_lifetime_ps": 6.5, "percent_of_heat_capacity_that_carries_half_the_heat": 1.4}, "frequency_below_which_heat_is_carried_cm-1": {"50%": 119, "90%": 222}, "percent_of_heat_by_frequency_cm-1": {"0 to 50": 13, "50 to 100": 26, "100 to 150": 28, "150 to 200": 20, "200 to 250": 7, "250 to 300": 4, "over 300": 2}, "percent_of_heat_by_branch": {"1": 26, "2": 21, "3": 27, "4": 9, "5": 3, "6": 1, "7 to 27": 12}, "modes_that_carry_the_most_heat": [{"branch": 3, "at": "q = (1/11, 0, 1/9)", "equivalent_wavevectors": 12, "frequency_cm-1": 74, "speed_km_per_s": 7.8, "lifetime_ps": 19, "percent_of_heat": 5.8}, {"branch": 1, "at": "q = (1/11, 0, 0)", "equivalent_wavevectors": 6, "frequency_cm-1": 36, "speed_km_per_s": 5.0, "lifetime_ps": 48, "percent_of_heat": 3.8}, {"branch": 3, "at": "q = (1/11, 0, 0)", "equivalent_wavevectors": 6, "frequency_cm-1": 58, "speed_km_per_s": 7.8, "lifetime_ps": 16, "percent_of_heat": 3.0}, {"branch": 2, "at": "q = (0, 0, 1/9)", "equivalent_wavevectors": 2, "frequency_cm-1": 29, "speed_km_per_s": 4.9, "lifetime_ps": 110, "percent_of_heat": 2.1}, {"branch": 1, "at": "q = (1/11, 0, 1/9)", "equivalent_wavevectors": 12, "frequency_cm-1": 46, "speed_km_per_s": 4.9, "lifetime_ps": 17, "percent_of_heat": 2.1}, {"branch": 3, "at": "q = (1/11, 0, 2/9)", "equivalent_wavevectors": 12, "frequency_cm-1": 110, "speed_km_per_s": 7.6, "lifetime_ps": 8.8, "percent_of_heat": 2.0}, {"branch": 2, "at": "q = (1/11, 0, 1/9)", "equivalent_wavevectors": 12, "frequency_cm-1": 49, "speed_km_per_s": 5.2, "lifetime_ps": 14, "percent_of_heat": 1.9}, {"branch": 3, "at": "q = (0, 0, 1/9)", "equivalent_wavevectors": 2, "frequency_cm-1": 50, "speed_km_per_s": 8.8, "lifetime_ps": 29, "percent_of_heat": 1.8}], "heat_capacity_weighted_anharmonic_linewidth_percent_of_frequency": 0.67, "cubic_forces_at_classical_thermal_displacements_percent_of_harmonic": 19, "four_phonon_percent_of_heat_carrying_phonons_scattering": 10, "tunnelling_percent_of_conductivity": 2}, "ground_state": {"method": "r²SCAN", "program": "dft", "energy_above_hull_meV_per_atom": 0, "magnetic_order": "none"}, "notes_on_the_results": {"notes": ["Its phonons live so long that scattering by electrons, which is left out, may well dominate. So the conductivity may be several times too high, and fall too fast with temperature.", "The conductivity would be 15% higher without four-phonon scattering, and 1% higher in the relaxation-time approximation.", "Our own correction for the longest sound waves, which phono3py's mesh samples poorly, gives 10% of the conductivity.", "A separate calculation of its harmonic spectrum, by frozen waves, found no imaginary mode at its own wavevectors."]}, "run_times": {"this_property": ["Drawing of randomly displaced supercells: 1 s on 4 vCPUs (AMD EPYC).", "r²SCAN single point, 100 runs: from 6 s (27 atoms, 45 k-points) to 69 s (45 atoms, 84 k-points) on 16 vCPUs, summing to 28 min.", "r²SCAN single point, 4 runs (27 atoms, 3×3×3 k-mesh): 13 to 14 s each on 4 vCPUs (AMD EPYC), summing to 55 s.", "phono3py and FourPhonon, phonon Boltzmann transport with three-phonon scattering and randomly sampled four-phonon processes, after a fit of force constants to given forces (9 atoms, 1,089 three-phonon q-points): 2.0 min on 16 vCPUs (AMD EPYC).", "Together these used 8.1 vCPU-hours."]}}